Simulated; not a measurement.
{"formula": "Pd2HfAl", "space_group": "Fm-3m", "property": "sound speeds, the Debye temperature, and rough estimates of the thermal conductivity", "method": {"name": "Christoffel's equation for sound, starting from the crystal as relaxed in revPBE", "program": "dft", "run_in": "revPBE", "by_quantity": ["Debye temperature, longitudinal speed of sound, transverse speed of sound: revPBE, from the elastic constants"], "in_general": "The elastic constants, from strained cells in the ground state's own method, give the speeds and the Debye temperature. Cahill's model gives the conductivity of a glass, and Slack's formula a rough one for the crystal, with no scattering calculated and the anharmonicity guessed from Poisson's ratio. In our test on 51 measured crystals, with r²SCAN's elastic constants, Slack's was typically off by a factor of 2.6, either way. The ground state's own program gives the stresses. Our own scripts fit the elastic constants to them, and apply the published formulas."}, "caution": "Some of these results are doubtful; see the notes after them.", "structure": {"cell": {"a": 6.466}, "sites": [["Pd", "8c", 0.25, 0.25, 0.25], ["Hf", "4a", 0, 0, 0], ["Al", "4b", 0.5, 0.5, 0.5]], "relaxed_in": "revPBE", "starting_structure": "a calculated one from the Materials Project"}, "values": {"longitudinal_sound_speed_of_a_polycrystal_in_km/s": 4.1, "shear_sound_speed_of_a_polycrystal_in_km/s": 1.35, "Debye_mean_of_the_sound_speeds_in_km/s": 1.53, "highest_sound_speed_in_any_direction_in_km/s": 4.14, "lowest_sound_speed_in_any_direction_in_km/s": 1.23, "acoustic_impedance_of_a_polycrystal_in_MRayl": 42.1, "Debye_temperature_from_the_elastic_constants_in_K": 178, "least_lattice_thermal_conductivity_at_300_K_by_Cahill's_model_in_W/(m_K)": 0.54, "lattice_thermal_conductivity_at_300_K_by_Slack's_formula_in_W/(m_K)": null}, "notes_on_the_results": {"notes": ["Sound, from the elastic constants by the DFT code's revPBE: in a polycrystal 4.10 km/s lengthwise and 1.35 in shear, from a bulk modulus of 148 GPa, a shear modulus of 18.7 GPa and a density of 10.28 g/cm³. Its acoustic impedance is 42.1 MRayl.", "The three waves' speeds in km/s are 4.05, 1.43 and 1.43 along a. Over all directions they range from 1.23 to 4.14.", "Debye temperature: 178 K, from a mean speed of 1.53 km/s, which is over the single crystal's directions and weights the slowest waves most.", "Cahill's model gives 0.54 W/(m K) at 300 K for the conductivity that its lattice would have as a glass, which is roughly the least that it could have.", "In revPBE it is a metal, whose electrons carry and scatter heat, so Slack's estimate is left out.", "A strain moves atoms by up to 0.07 Å, so a constant may depend on the strain's size."]}, "run_times": {"this_calculation": ["revPBE relaxation in a fixed cell for the elastic constants, 2 runs (4 atoms, 16×16×16 k-mesh): 15 s (4 steps) and 55 s (5 steps) on 16 vCPUs (AMD EPYC).", "revPBE relaxation in a fixed cell for the elastic constants (4 atoms, 16×16×16 k-mesh, 1 step): 6 s on 4 vCPUs (Intel Xeon).", "revPBE single point for the elastic constants (4 atoms, 16×16×16 k-mesh): 6 s on 4 vCPUs (Intel Xeon).", "Together these used 19 vCPU-minutes."]}}